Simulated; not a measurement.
{"formula": "RbKEu2As2", "space_group": "P4mm", "property": "refractive index and optical absorption", "method": {"name": "r²SCAN+rVV10 by independent particles, moved to HSE06's gap, without excitons, local fields, phonons or spin–orbit coupling", "program": "dft", "known_error": "Our tests don't cover a spectrum that fails its checks."}, "notes": ["The remaining notes are on the crystal's structure and ground state.", "r²SCAN can make the volume of a compound of divalent Eu 5% too small.", "r²SCAN puts europium's filled 4f states too high, so the real gap may be much wider than r²SCAN's.", "r²SCAN+rVV10 can choose the wrong magnetic order, or give one to a crystal that really has none."], "caution": "Some of these results are doubtful; see the notes after them.", "values": {"refractive_index_at_589_nm": null, "onset_of_direct_absorption_at_1_per_μm_eV": null}, "structure": {"cell": {"a": 5.223, "c": 7.923}, "sites": [["Rb", "1a", 0, 0, 0], ["K", "1b", 0.5, 0.5, 0.2403], ["Eu", "2c", 0.5, 0, 0.6219], ["As", "1a", 0, 0, 0.4269], ["As", "1b", 0.5, 0.5, 0.8207]], "relaxed_in": "r²SCAN+rVV10", "starting_structure": "a calculated one from the Open Quantum Materials Database"}, "ground_state": {"method": "r²SCAN+rVV10", "program": "dft", "energy_above_hull_meV_per_atom": 71, "magnetic_order": "ferromagnetic"}, "notes_on_the_results": {"notes": ["The unshifted direct gap is under 0.15 eV. The dipoles grow as one over that gap, and a shift doesn't shrink them, so the absorption near the edge can be far too high. So none of the figures in these notes is given as a value.", "Optical spectrum by independent particles, in the DFT code with r²SCAN+rVV10, without excitons, local fields, phonons or spin–orbit coupling. Every transition is moved up by 1.23 eV, which makes the least direct gap 1.36 eV, as in HSE06. The band gap in HSE06 is 1.25 eV, and without phonons nothing is absorbed between the two.", "The transition across r²SCAN+rVV10's least direct gap, at M, is forbidden or nearly so: its Kane energy 2|p|²/m is under 0.01 eV. The first one at that point whose mean Kane energy is 1 eV or more lies 2.33 eV higher.", "Averaged over polarisations, absorption reaches 1 per μm (10⁴ cm⁻¹) at 1.39 eV, which is 0.14 eV above the band gap of 1.25 eV, and 10 per μm at 1.56 eV. At 589 nm (2.10 eV) it is 12 per μm.", "The polarisations' onsets lie close together: their spread, from where one reaches 1 per μm to where all do, is 0.03 eV.", "Up to 8 eV, the mean ε₂, smoothed by 0.1 eV, has peaks of 5.7 at 1.8 eV, 10 at 4.9 eV and 8.0 at 5.9 eV.", "With the ions held, the mean permittivity is 6.58 in the static limit, for a long-wave index of 2.56 and a birefringence of 0.257. At 589 nm the mean refractive index is 2.17 (2.09 across c and 2.34 along c), with a birefringence of 0.249. That photon's energy lies above the direct gap, so the index there is the real part of a complex one, and can change fast with the wavelength. The mean index doesn't rise from 656 nm to 486, where it is 2.38 and 2.30, so it has no Abbe number.", "Sunlight (AM1.5G) offers 37.8 mA/cm² above the band gap of 1.25 eV, of which a film 500 nm thick on a mirror, with no reflection at its front, absorbs 33.5 by direct transitions. With only the radiative loss of a perfect absorber with that gap, the film's efficiency would be 29.2%.", "The shift exceeds the gap that it corrects, so the strength of the absorption near the edge is uncertain. In a magnet one shift for all transitions is crude, and those within an ion's own shell, which colour many such crystals, are missing. r²SCAN+rVV10 misplaces the f levels of Eu, so the transitions from or to them are unreliable."]}, "run_times": {"this_property": ["HSE06 single point with band energies (6 atoms, 32 k-points, bands at 2 k-points, spin-polarised): 30 s on 16 vCPUs (Intel Xeon).", "r²SCAN+rVV10 single point with independent-particle optics (6 atoms, 200 k-points, 100-point k-mesh for the optics, 110 bands, k·p interpolation between the k-points, spin-polarised): 1.8 min on 4 vCPUs (Intel Xeon).", "r²SCAN+rVV10 single point with independent-particle optics (6 atoms, 200 k-points, 1 k-point for the optics, 33 empty bands, spin-polarised): 2.1 min on 4 vCPUs (Intel Xeon).", "Together these used 24 vCPU-minutes."]}}